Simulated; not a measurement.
{"formula": "La2Ir3Ge5", "space_group": "Ibam", "property": "Mössbauer parameters", "of": {"nucleus": "193Ir"}, "method": {"name": "r²SCAN", "program": "dft", "known_error": "These runs use's own PAW data, which differ from the ground state's."}, "notes": ["Spin–orbit coupling is left out, which can move the gradients at and beside Ir. In our tests it moved some heavy elements' by next to nothing, and Bi's in Bi₂Se₃ by over half.", "The line was fitted to shifts from −2.26 to +0.26 mm/s, so one outside that range may be further off."], "structure": {"cell": {"a": 10.264, "b": 12.06, "c": 6.123}, "sites": [["La", "8j", 0.2306, 0.3685, 0], ["Ir", "4a", 0, 0, 0.25], ["Ir", "8j", 0.111, 0.6403, 0], ["Ge", "4b", 0.5, 0, 0.25], ["Ge", "8g", 0, 0.2278, 0.25], ["Ge", "8j", 0.1561, 0.1019, 0]], "relaxed_in": "r²SCAN", "starting_structure": "a calculated one from the Materials Project"}, "values": {"sites": {"Ir1": {"isomer_shift_mm_per_s": -0.79, "quadrupole_splitting_mm_per_s": -3.04, "Vzz_1e21_V_per_m2": -19.1, "asymmetry": 0.46, "Vzz_axis": "along a"}, "Ir2": {"isomer_shift_mm_per_s": 0.28, "quadrupole_splitting_mm_per_s": -1.11, "Vzz_1e21_V_per_m2": -6.88, "asymmetry": 0.55, "Vzz_axis": "at 31° to its shortest bond (to Ge)"}}, "mean_isomer_shift_mm_per_s": -0.08}, "ground_state": {"method": "r²SCAN", "program": "dft", "energy_above_hull_meV_per_atom": 0, "magnetic_order": "none"}, "notes_on_the_results": {"notes": ["The parameters are for atoms at rest. Velocities are for the γ ray of 73 keV. The splitting has the sign of eQVzz, for the ground level's tabulated quadrupole moment Q of +751 mb (Stone, IAEA, INDC(NDS)-0833, 2021). A site's number counts its element's sites in the structure's order.", "By Löwdin's projections in the DFT code, Ir1's d orbitals hold 8.04 electrons, and dxy + dx²−y² − (dxz + dyz)/2 − dz² is −0.10, with z along the axis of Vzz; Ir2's d orbitals hold 8.08 electrons, and dxy + dx²−y² − (dxz + dyz)/2 − dz² is +0.01, with z along the axis of Vzz. These counts move charge from anions to cations, so they compare only between sites with like neighbours, and to about 0.03 electron. A positive imbalance makes Vzz more positive, but uneven p orbitals, which aren't counted, often outweigh it.", "The isomer shift is against Ir metal, from the density at the nucleus by a straight line that is fitted to the measured shifts of 7 sites. So few sites make the known error itself unsure, and five of them are complex ions, which we calculated in salts of our own choice."]}, "run_times": {"this_property": ["r²SCAN single point with electric field gradients (20 atoms, 540 k-points): 3.8 min on 4 vCPUs (Intel Xeon).", "r²SCAN single point with electric field gradients on a coarser k-mesh as a check (20 atoms, 256 k-points): 85 s on 4 vCPUs (Intel Xeon).", "r²SCAN single point (20 atoms, 256 k-points): 30 s on 16 vCPUs (AMD EPYC).", "Together these used 29 vCPU-minutes."]}}